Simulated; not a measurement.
{"series": "N in intermetallic compounds, between the sites", "what_changes": "the host", "about": "These values are gathered from the members' own records, and the series may have further members that aren't given here. A pair of members is compared in the methods that have both. The methods disagree on it if two put it in opposite orders, each by more than any stated margin, and it's otherwise too close to tell if one is within that margin. Signs are counted likewise. A percentage is null where the mean size is within the margin. Agreement between methods doesn't show that they're right.", "quantities": [{"quantity": "the static solution energy from the guest's element, in eV", "methods_and_checks": ["The guest's element is taken as N₂ gas. Calculated in VASP, in an ideal crystal, at r²SCAN's structures, which began from learned potentials' searches. The other methods are single points. We found no sound measurement for this sort of guest and host, so these values are unchecked."], "members": [{"member": "Al₃Sc", "PBEsol": -0.73, "RPBE": -0.11}, {"member": "TiAl", "note": "Its own record lists a doubt.", "PBEsol": -2.51, "RPBE": -1.68}, {"member": "TiAl₃", "PBEsol": -1.09, "RPBE": -0.36}, {"member": "CoTi", "note": "Its own record lists a doubt.", "PBEsol": -2.81, "RPBE": -2.1}, {"member": "NiAl", "PBEsol": 1.29, "RPBE": 1.85}, {"member": "Ni₂Al₃", "note": "In the lowest interstitial at least one of the host's atoms has left its own site, which may take a high barrier. The values assume that such an atom stays near, though it may go off altogether and leave the guest with a vacancy. By the quicker settings, the guest in the undisturbed crystal lies about 0.1 eV higher, and would have a higher solution energy, a stronger binding to vacancies and perhaps a lower barrier, by up to that much. Its own record lists a doubt.", "PBEsol": 0.57, "RPBE": 1.04}, {"member": "Ni₃Al", "note": "Its own record lists a doubt.", "PBEsol": -0.65, "RPBE": 0.17}, {"member": "CuAl₂", "PBEsol": -1.29, "RPBE": -0.8}, {"member": "NbAl₃", "PBEsol": 0.49, "RPBE": 1.11}, {"member": "Mo₃Al", "PBEsol": 1.46, "RPBE": 1.96}, {"member": "RuAl", "PBEsol": 0.39, "RPBE": 1.01}, {"member": "RuTi", "PBEsol": -0.39, "RPBE": 0.19}, {"member": "Ru₂Al₃", "PBEsol": 0.24, "RPBE": 0.9}, {"member": "RhAl", "note": "Its own record lists a doubt.", "PBEsol": 2.65, "RPBE": 3.06}, {"member": "OsAl", "PBEsol": 0.92, "RPBE": 1.56}, {"member": "IrAl", "note": "Its own record lists a doubt.", "PBEsol": 2.94, "RPBE": 3.34}, {"member": "PtAl₂", "note": "In the lowest interstitial at least one of the host's atoms has left its own site, which may take a high barrier. The values assume that such an atom stays near, though it may go off altogether and leave the guest with a vacancy. By the quicker settings, the guest in the undisturbed crystal lies about 1.0 eV higher, and would have a higher solution energy, a stronger binding to vacancies and perhaps a lower barrier, by up to that much. Its own record lists a doubt.", "PBEsol": 0.23, "RPBE": 0.9}, {"member": "AuAl₂", "PBEsol": 1.29, "RPBE": 1.7}], "agreement": {"margin": 0.03, "all methods": {"on_each_member's_sign": {"agree": 16, "disagree": 2}, "on_each_pair's_order": {"agree": 148, "disagree": 1, "too_close_to_tell": 4}}}}, {"quantity": "the static migration barrier in the easiest direction, in eV"}, {"quantity": "log₁₀ of a lone interstitial's diffusivity in m²/s, in the fastest direction at 400 °C, by transition-state theory with the guest's own vibrations"}]}